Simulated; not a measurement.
{"series": "Ions by the loss of C2H4 from Mo(C2H4)(CO)ₙ, in the gas", "what_changes": "the number of CO ligands, n", "about": "These values are gathered from the members' own records, and the series may have further members that aren't given here. A pair of members is compared in the methods that have both. The methods disagree on it if two put it in opposite orders, each by more than any stated margin, and it's otherwise too close to tell if one is within that margin. Signs are counted likewise. A percentage is null where the mean size is within the margin. Agreement between methods doesn't show that they're right.", "quantities": [{"quantity": "the threshold at 0 K of dissociative ionisation, in eV", "methods_and_checks": ["A threshold is the least energy that an electron has to bring for the parts at rest, with no barrier or resonance calculated, and a negative one means that the step gives out energy. Single points in PySCF, in a triple-zeta basis with diffuse functions (quadruple zeta for CCSD(T)), on ωB97X-D3(BJ) structures, with a shared spin–orbit shift and, unless the value is vertical, zero-point energy. A member may never have been made. Each ion has the lowest form that any start reached. Other isomers weren't searched for, and may lie lower. The check that follows covers only the members that are marked as within it. On 16 measured thresholds of dissociative ionisation (of halomethanes, three hydrides and three carbonyls), ωB97M-V is off by a mean of 0.25 eV (2.1%), which passes the limit of 3% that was set beforehand, as do its trends."], "members": [{"member": "e⁻ + Mo(C2H4) → Mo⁺ + C2H4 + 2 e⁻", "ωB97M-V": 7.62, "PBE0-D3(BJ)": 8.08, "r²SCAN-D4": 8.36, "B2GP-PLYP-D3(BJ)": 7.85, "CCSD(T)": 7.8}, {"member": "e⁻ + Mo(C2H4)(CO) → Mo(CO)⁺ + C2H4 + 2 e⁻", "note": "The methods disagree on the spin of Mo(C2H4)(CO): the singlet is lower in B2GP-PLYP-D3(BJ), by up to 0.19 eV. The relaxed Mo(C2H4)(CO) is taken as the quintet in every method.", "ωB97M-V": 7.64, "PBE0-D3(BJ)": 8.13, "r²SCAN-D4": 8.34, "B2GP-PLYP-D3(BJ)": 7.9, "CCSD(T)": 7.82}, {"member": "e⁻ + Mo(C2H4)(CO)2 → Mo(CO)2⁺ + C2H4 + 2 e⁻", "note": "CCSD(T) is unsure, since its triples move it by 1.07 eV for this value.", "ωB97M-V": 8.49, "PBE0-D3(BJ)": 9.06, "r²SCAN-D4": 9.31, "B2GP-PLYP-D3(BJ)": 9.22, "CCSD(T)": 8.79}, {"member": "e⁻ + Mo(C2H4)(CO)3 → Mo(CO)3⁺ + C2H4 + 2 e⁻", "note": "ωB97M-V is 0.38 eV from CCSD(T) for this value, so the main value is unsure.", "ωB97M-V": 8.96, "PBE0-D3(BJ)": 9.41, "r²SCAN-D4": 9.55, "B2GP-PLYP-D3(BJ)": 9.6, "CCSD(T)": 9.34}, {"member": "e⁻ + Mo(C2H4)(CO)5 → Mo(CO)5⁺ + C2H4 + 2 e⁻", "note": "ωB97M-V lies 0.45 eV outside the other functionals' range for this value, so the main value is unsure. In smaller compounds of transition metals where it did so, CCSD(T) usually lay towards the others.", "ωB97M-V": 9.04, "PBE0-D3(BJ)": 9.49, "r²SCAN-D4": 9.68, "B2GP-PLYP-D3(BJ)": 9.66}], "agreement": {"margin": 0.05, "all methods": {"on_each_member's_sign": {"agree": 5, "disagree": 0}, "on_each_pair's_order": {"agree": 9, "disagree": 0, "too_close_to_tell": 1}}, "PBE0-D3(BJ) against ωB97M-V": {"on_each_member's_sign": {"agree": 5, "disagree": 0}, "on_each_pair's_order": {"agree": 9, "disagree": 0, "too_close_to_tell": 1}, "mean_difference": 0.484, "mean_absolute_difference_as_percent_of_the_mean_size": 5.8, "mean_absolute_difference_in_changes_between_members_as_percent_of_their_mean_size": 6.7}, "r²SCAN-D4 against ωB97M-V": {"on_each_member's_sign": {"agree": 5, "disagree": 0}, "on_each_pair's_order": {"agree": 9, "disagree": 0, "too_close_to_tell": 1}, "mean_difference": 0.698, "mean_absolute_difference_as_percent_of_the_mean_size": 8.4, "mean_absolute_difference_in_changes_between_members_as_percent_of_their_mean_size": 13.5}, "B2GP-PLYP-D3(BJ) against ωB97M-V": {"on_each_member's_sign": {"agree": 5, "disagree": 0}, "on_each_pair's_order": {"agree": 9, "disagree": 0, "too_close_to_tell": 1}, "mean_difference": 0.496, "mean_absolute_difference_as_percent_of_the_mean_size": 5.9, "mean_absolute_difference_in_changes_between_members_as_percent_of_their_mean_size": 33.2}, "CCSD(T) against ωB97M-V": {"on_each_member's_sign": {"agree": 4, "disagree": 0}, "on_each_pair's_order": {"agree": 5, "disagree": 0, "too_close_to_tell": 1}, "mean_difference": 0.26, "mean_absolute_difference_as_percent_of_the_mean_size": 3.2, "mean_absolute_difference_in_changes_between_members_as_percent_of_their_mean_size": 14.8}}}, {"quantity": "the threshold at 0 K of dissociative attachment, with the electron on what remains, in eV", "methods_and_checks": ["A threshold is the least energy that an electron has to bring for the parts at rest, with no barrier or resonance calculated, and a negative one means that the step gives out energy. Single points in PySCF, in a triple-zeta basis with diffuse functions (quadruple zeta for CCSD(T)), on ωB97X-D3(BJ) structures, with a shared spin–orbit shift and, unless the value is vertical, zero-point energy. A member may never have been made. Each ion has the lowest form that any start reached. Other isomers weren't searched for, and may lie lower. Thresholds of attachment aren't checked against measurements."], "members": [{"member": "e⁻ + Mo(C2H4) → Mo⁻ + C2H4", "ωB97M-V": 0.09, "PBE0-D3(BJ)": 0.53, "r²SCAN-D4": 0.56, "B2GP-PLYP-D3(BJ)": 0.31, "CCSD(T)": 0.02}, {"member": "e⁻ + Mo(C2H4)(CO) → Mo(CO)⁻ + C2H4", "note": "The methods disagree on the spin of Mo(C2H4)(CO): the singlet is lower in B2GP-PLYP-D3(BJ), by up to 0.19 eV. The relaxed Mo(C2H4)(CO) is taken as the quintet in every method. The methods disagree on the spin of Mo(CO)⁻: the doublet is lower in B2GP-PLYP-D3(BJ), by up to 0.11 eV. The relaxed Mo(CO)⁻ is taken as the quartet in every method. Its own record has more doubts.", "ωB97M-V": 0.64, "PBE0-D3(BJ)": 0.92, "r²SCAN-D4": 0.95, "B2GP-PLYP-D3(BJ)": 0.9, "CCSD(T)": 0.51}, {"member": "e⁻ + Mo(C2H4)(CO)2 → Mo(CO)2⁻ + C2H4", "ωB97M-V": 0.77, "PBE0-D3(BJ)": 0.72, "r²SCAN-D4": 0.6, "B2GP-PLYP-D3(BJ)": 0.75, "CCSD(T)": 0.52}, {"member": "e⁻ + Mo(C2H4)(CO)3 → Mo(CO)3⁻ + C2H4", "ωB97M-V": 0.17, "PBE0-D3(BJ)": 0.06, "r²SCAN-D4": -0.01, "B2GP-PLYP-D3(BJ)": 0.01, "CCSD(T)": -0.1}, {"member": "e⁻ + Mo(C2H4)(CO)5 → Mo(CO)5⁻ + C2H4", "ωB97M-V": -0.59, "PBE0-D3(BJ)": -0.81, "r²SCAN-D4": -0.95, "B2GP-PLYP-D3(BJ)": -0.71}], "agreement": {"margin": 0.05, "all methods": {"on_each_member's_sign": {"agree": 3, "disagree": 1, "too_close_to_tell": 1}, "on_each_pair's_order": {"agree": 7, "disagree": 2, "too_close_to_tell": 1}}, "PBE0-D3(BJ) against ωB97M-V": {"on_each_member's_sign": {"agree": 5, "disagree": 0}, "on_each_pair's_order": {"agree": 8, "disagree": 2}, "mean_difference": 0.068, "mean_absolute_difference_as_percent_of_the_mean_size": 48.7, "mean_absolute_difference_in_changes_between_members_as_percent_of_their_mean_size": 52.3}, "r²SCAN-D4 against ωB97M-V": {"on_each_member's_sign": {"agree": 4, "disagree": 0, "too_close_to_tell": 1}, "on_each_pair's_order": {"agree": 7, "disagree": 2, "too_close_to_tell": 1}, "mean_difference": 0.014, "mean_absolute_difference_as_percent_of_the_mean_size": 65.9, "mean_absolute_difference_in_changes_between_members_as_percent_of_their_mean_size": 65.7}, "B2GP-PLYP-D3(BJ) against ωB97M-V": {"on_each_member's_sign": {"agree": 4, "disagree": 0, "too_close_to_tell": 1}, "on_each_pair's_order": {"agree": 8, "disagree": 2}, "mean_difference": 0.036, "mean_absolute_difference_as_percent_of_the_mean_size": 34.5, "mean_absolute_difference_in_changes_between_members_as_percent_of_their_mean_size": 36.1}, "CCSD(T) against ωB97M-V": {"on_each_member's_sign": {"agree": 2, "disagree": 1, "too_close_to_tell": 1}, "on_each_pair's_order": {"agree": 4, "disagree": 1, "too_close_to_tell": 1}, "mean_difference": -0.18, "mean_absolute_difference_as_percent_of_the_mean_size": 43.1, "mean_absolute_difference_in_changes_between_members_as_percent_of_their_mean_size": 28.7}}}]}